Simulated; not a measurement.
{"formula": "Rh2Ti4S9", "space_group": "P-3c1", "property": "Bader charges", "method": {"name": "r²SCAN, with Bader's analysis of the density", "program": "our DFT code", "known_error": "In our tests on over 100 crystals, our DFT code's and VASP's mean charges of an element differed by 0.01 e in the median, and by about 0.3 e at most, in perchlorates, where our DFT code's match a calculation with all the electrons."}, "notes": ["Sites are numbered by element in the order of the structure's list, and are given only where an element's atoms differ by 0.05 e or more.", "A Bader charge is not an oxidation state: in a salt it's usually smaller, and in an alloy it also counts how the atoms share the space.", "Our own script averages the atoms' charges, and gives any maximum of the density on a bond between two like atoms of a non-metal or metalloid to those atoms.", "Electrons between the atoms, as in an electride, count as an atom's unless the density has a maximum there."], "structure": {"cell": {"a": 5.96, "c": 16.875}, "sites": [["Rh", "4c", 0, 0, 0.1584], ["Ti", "4d", "1/3", "2/3", 0.0027], ["Ti", "4d", "1/3", "2/3", 0.3264], ["S", "6f", 0.3174, 0, 0.25], ["S", "12g", 0.0019, 0.3442, 0.9147]], "relaxed_in": "r²SCAN", "starting_structure": "a calculated one from the Alexandria database"}, "values": {"mean_charges_e": {"Rh": 0.57, "Ti": 1.75, "S": -0.9}, "charges_of_unlike_sites_e": {"Ti1": 1.72, "Ti2": 1.78, "S1": -0.8, "S2": -0.95}, "mean_basin_volumes_Å3": {"Rh": 14.3, "Ti": 9.1, "S": 21.6}}, "ground_state": {"method": "r²SCAN", "program": "our DFT code", "energy_above_hull_meV_per_atom": 81, "magnetic_order": "none"}, "notes_on_the_results": {"notes": ["The remaining notes are on the crystal's structure and ground state.", "The crystal's relaxation began in space group C2/c with 30 atoms in the primitive cell, and ended within 0.03 Å of the higher symmetry of space group P-3c1."]}, "run_times": {"this_property": ["Our DFT code, r²SCAN single point with Bader charges (30 atoms, 192 k-points): 63 s on 16 vCPUs (Intel Xeon)."]}}